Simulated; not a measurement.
{"formula": "MgMn3CrO8", "space_group": "Cm", "property": "refractive index and optical absorption", "method": {"name": "r²SCAN+U by independent particles, moved to HSE06's gap, without excitons, local fields, phonons or spin–orbit coupling", "program": "dft", "known_error": "We have no test on magnets, and in our tests on 54 other crystals with direct gaps over 1.2 eV, it missed the refractive index measured below the gap by 3% on average."}, "notes": ["The onsets share the error of HSE06's gap. In our tests on 44 magnetic insulators of 3d metals, HSE06 missed the measured gap, mostly an edge of absorption, by 0.7 eV on average, and was usually too wide.", "The remaining notes are on the crystal's structure and ground state.", "In our tests on oxides, the gap in r²SCAN with a U missed measured ones by 0.5 eV on average, and was about as often too wide as too narrow.", "r²SCAN+U can choose the wrong magnetic order, or give one to a crystal that really has none."], "caution": "Some of these results are doubtful; see the notes after them.", "values": {"refractive_index_at_long_wavelengths": 2.2, "electronic_permittivity": 4.86, "refractive_index_at_589_nm": 2.31, "refractive_index_at_589_nm_by_polarisation": {"at 28° from a": 2.26, "at 61° from c": 2.3, "along b": 2.38}, "birefringence_at_long_wavelengths": 0.093, "birefringence_at_589_nm": 0.116, "abbe_number": null, "onset_of_direct_absorption_at_1_per_μm_eV": 2.65, "onset_above_band_gap_eV": 0.32, "onset_of_direct_absorption_at_10_per_μm_eV": 3.44, "direct_absorption_at_589_nm_per_μm": 0, "efficiency_of_an_ideal_solar_cell_0.5_μm_thick_by_direct_absorption_percent": 6.9}, "structure": {"cell": {"a": 10.148, "b": 5.749, "c": 5.814, "beta": 123.03}, "sites": [["Mg", "2a", 0, 0, 0], ["Mn", "2a", 0.3842, 0, 0.1288], ["Mn", "4b", 0.1314, 0.2557, 0.6225], ["Cr", "2a", 0.3836, 0, 0.6217], ["O", "2a", 0.1268, 0, 0.838], ["O", "2a", 0.1464, 0, 0.4118], ["O", "2a", 0.6156, 0, 0.8245], ["O", "2a", 0.6452, 0, 0.4271], ["O", "4b", 0.3618, 0.2271, 0.8609], ["O", "4b", 0.4125, 0.2239, 0.3963]], "relaxed_in": "r²SCAN+U (U = 1.7 eV on Mn and 1 eV on Cr)", "starting_structure": "a calculated one from the Materials Project"}, "ground_state": {"method": "r²SCAN+U", "program": "dft", "energy_above_hull_meV_per_atom": 47, "magnetic_order": "antiferromagnetic"}, "notes_on_the_results": {"notes": ["Every transition is moved up by 1.33 eV, which makes the least direct gap 2.65 eV, as in HSE06. The band gap in HSE06 is 2.33 eV, and without phonons nothing is absorbed between the two.", "The transition across r²SCAN+U's least direct gap is weak: its Kane energy 2|p|²/m is 0.01 eV, as a mean over polarisations. No transition at that point up to 3.0 eV higher has a mean Kane energy of 1 eV.", "Some polarisation reaches 1 per μm at 2.65 eV, and at 3.45 eV all of them do, a spread of 0.80 eV. The first polarisation lies at 52° from c and the last at 25° from a, 84° apart. In between, the strongest absorption falls back to 1.6 per μm, at 3.30 eV.", "Up to 10 eV, the mean ε₂, smoothed, has peaks of 6.1 at 5.6 eV, 5.5 at 6.6 eV and 5.6 at 7.6 eV.", "The mean index rises by 0.1158 from 656 to 486 nm, for an Abbe number of 11.4, which doesn't count, since the crystal absorbs at or near those wavelengths.", "Sunlight (AM1.5G) offers 8.5 mA/cm² above the band gap of 2.33 eV, of which a film 500 nm thick on a mirror, with no reflection at its front, absorbs 3.8 by direct transitions. With only the radiative loss of a perfect absorber with that gap, a film's efficiency would be 6.9%. With so indirect a gap a real film also absorbs with a phonon's help, as silicon does, and could be far more efficient. That is as uncertain as the absorption near the edge.", "The shift exceeds the gap that it corrects, so the strength of the absorption near the edge is uncertain. Where that absorption is strong, the index is uncertain too, even at long wavelengths. In a magnet one shift for all transitions is crude, and those within an ion's own shell, which colour many such crystals, are missing.", "The remaining notes are on the crystal's structure and ground state.", "Learned potentials relaxed some other structures of this formula and put them higher, and DFT didn't calculate them, so one may still be lower."]}, "run_times": {"this_property": ["HSE06 single point with band energies (26 atoms, 24 k-points, bands at 4 k-points, spin-polarised): 99 s on 16 vCPUs (AMD EPYC).", "r²SCAN+U single point with independent-particle optics, 2 runs (26 atoms, 160 k-points, spin-polarised): 2.2 min (1 k-point for the optics, 73 empty bands) and 37 min (107 empty bands) on 16 vCPUs (AMD EPYC).", "Together these used 11 vCPU-hours."]}}